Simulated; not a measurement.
{"formula": "Ti2Cr2C3", "space_group": "C2/m", "property": "plasma frequency and Fermi velocity", "method": {"name": "r²SCAN", "program": "The DFT code and BoltzTraP2 26.3.1", "known_error": "In our tests on 28 metals, its plasma frequencies missed the measured ones by 13% in the median and were mostly too high, most of all in the magnets Fe and FeSn, at 1.7 and 2.6 times the measured."}, "notes": ["BoltzTraP2 interpolated the bands from 761 irreducible k-points. The sums over the Fermi surface are at 300 K, without spin–orbit coupling, averaged over magnetic domains. The plasma frequency is Drude's, unscreened. All electrons are taken to have one mean free path λ, which isn't calculated. Correlations that make electrons heavier are left out.", "These are the figures of the magnetic order that is given, and can change much with that order.", "The remaining notes are on the crystal's structure and ground state.", "r²SCAN puts the magnetic metals Cr, Fe and Co too low in energy beside many of their compounds, so one that has been made can seem unstable, most of all where that element is among its competing phases.", "r²SCAN can give a metal moments that are too large, or that the real one lacks, and can choose the wrong order."], "caution": "The crystal's structure or ground state is in some doubt; see the notes after the results.", "values": {"plasma_frequency_eV": 2.55, "rms_fermi_velocity_1e5_m_per_s": 2.38, "resistivity_times_mean_free_path_1e-16_ohm_m2": 19.9, "lowest_plasma_frequency_eV": 2.14, "highest_plasma_frequency_eV": 2.73, "resistivity_times_mean_free_path_along_best_axis_1e-16_ohm_m2": 17.3, "resistivity_times_mean_free_path_along_worst_axis_1e-16_ohm_m2": 27.4}, "structure": {"cell": {"a": 10.034, "b": 2.995, "c": 5.098, "beta": 106.27}, "sites": [["Ti", "4i", 0.382, 0, 0.1383], ["Cr", "4i", 0.1477, 0, 0.3466], ["C", "2a", 0, 0, 0], ["C", "4i", 0.2438, 0, 0.7428]], "relaxed_in": "r²SCAN", "starting_structure": "a calculated one, made by putting other elements into a structure from the Materials Project or the Crystallography Open Database and relaxing it with the learned potential PET-OMat"}, "ground_state": {"method": "r²SCAN", "program": "dft", "energy_above_hull_meV_per_atom": 27, "magnetic_order": "antiferromagnetic"}, "notes_on_the_results": {"notes": ["The plasma frequency is 2.73 eV along b, 2.72 at 2° from a and 2.14 at 2° from the normal to the ab plane, with a root mean square of 2.55. On their own k-mesh, these sums have 0.46 states per eV and atom at the Fermi level.", "The resistivity times λ is 17.3 × 10⁻¹⁶ Ω m² along b, 17.8 at 2° from a and 27.4 at 2° from the normal to the ab plane, with a harmonic mean of 19.9.", "The remaining notes are on the crystal's structure and ground state.", "In its magnetic order, a distortion strains the crystal by up to 0.2%, which is averaged out in the structure that is given."]}, "run_times": {"this_property": ["r²SCAN single point with band energies, 3 runs (14 atoms, 630 k-points, spin-polarised): from 34 s (bands at 320 k-points) to 52 s (bands at 761 k-points) on 16 vCPUs (AMD EPYC), summing to 2.0 min.", "BoltzTraP2, band interpolation and Boltzmann transport, 2 runs (14 atoms): 7 s (10 bands, 272 irreducible k-points) and 7 s (12 bands, 761 irreducible k-points) on 4 vCPUs (Intel Xeon).", "Together these used 33 vCPU-minutes."]}}